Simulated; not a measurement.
{"compound": "Ti(C11H20N3)(iPr-guan)(NMe2)2", "formula": "C24H52N8Ti", "g_per_mol": 500.6, "ligands_with_charges_guessed_from_their_bond_lengths": {"C11H20N3": "CC(C)(C)n1ccn(C(C)(C)C)c1=[N-], bound by 1 N", "iPr-guan": "CC(C)N=C(N(C)C)[N-]C(C)C, bound by 2 N", "NMe2": "C[N-]C, bound by 1 N"}, "crystal": "The start is a measured structure (at 150 K, Naktode et al., 2016, doi:10.1021/acs.inorgchem.5b02302; COD 4344723). As it's used here, it's in P2_12_12_1 and is made of molecules, with 4 C24H52N8Ti in a primitive cell.", "method": "Plane-wave PAW DFT in VASP 6.6.1, at 520 eV, without spin–orbit coupling. rev-vdW-DF2 relaxed the crystal, with its cell and in its starting symmetry unless a mode at Γ proved clearly unstable, and the free molecule. r²SCAN-D4, r²SCAN+rVV10 and, in all but the dearest crystals, PBE0-D4 are single points on those structures. The compound is taken to stay this crystal and to evaporate whole: melting, other crystal forms, the loss of a ligand and decomposition weren't calculated, so a value doesn't show that it can be sublimed. Each molecule is in a cube that keeps it over 9 Å from its images, with a dipole correction. The crystal's k-mesh is 2×1×1 for its energies, in a primitive cell of 11.2×14.3×18.0 Å, and repeats over at least 10.5 Å for its relaxation. PBE0's exact exchange is cut off at 7 Å in both phases. No larger or smaller molecule was tried in the vapour. Its vibrations weren't calculated, so it has no vapour pressure, and the crystal's stability is untested.", "known_errors": ["In a check against measurements, rev-vdW-DF2 met our marks for enthalpies and temperatures, but missed our mark for changes between like compounds. They're mostly halides, carbonyls, cyclopentadienyls and β-diketonates, with no amide or alkoxide. Some vibrations, single points and gases' shapes were redone after its first scores.", "On 69 measured crystals the enthalpy's mean error was 13% in rev-vdW-DF2, 13% in r²SCAN-D4, 19% in r²SCAN+rVV10 and 11% in PBE0-D4, with biases of +8%, +3%, +17% and +3%. Part of that is the measurements', as two of one compound differ by 13% on average, in the 39 that have several. In rev-vdW-DF2 the change between 92 like pairs was off by 14 kJ/mol (81% of its mean size), with the right sign in 40 of the 53 changes of 10 kJ/mol or more.", "On 29, the kelvins at which a measured pressure is reached were off by 8%, 12%, 8% and 12%, in that order of methods, and the pressures by a mean 1.0, 1.6, 1.0 and 1.7 powers of ten. For the 16 metal-organics, hypothetical packings included, log10 of the calculated pressure over the measured one averaged +1.2, +1.9, +0.1 and +2.4, and 9 M(acac)3's entropies of sublimation were 12 to 20% too high, which r²SCAN+rVV10's high enthalpies offset.", "Hypothetical packings were off by 24% in 25 enthalpies and 15% in 6 temperatures, in rev-vdW-DF2. The worst temperature, ZrBr4's, was off by -44%.", "A second DFT program, our DFT code, repeated 44 early crystals' static energies on the same structures. It differed by a mean 1.5% in r²SCAN+rVV10, but was always lower in rev-vdW-DF2: by 4 to 7% for compounds with carbon, and by up to 18% for halides.", "In small crystals, 680 eV (six tested) or finer grids (five) moved the static energies by 0.6% at most. Another 3 Å on the least vacuum and the mesh's least repeat (eleven) moved them by up to 0.3%, or 2% in SbI3. A larger cell for the vibrations moved six crystals' entropies by up to 1.6%, and their lowest optical modes by up to 7%, but in 39 whose first cell had forces of over 0.04 eV/Å it moved the entropy by up to 6%, and in 17 of those a low mode by 10 to 58%. ", "For a random 30 early molecules of over 35 atoms, a longer search of the gas's shapes, from another seed, gained at most 0.6 kJ/mol (0.3% of the static energy). "], "spin": {"net_unpaired_electrons": "0", "about": "No other spin of the crystal's own molecule was calculated."}, "sublimation": [{"change": "Ti(C11H20N3)(iPr-guan)(NMe2)2, crystal → Ti(C11H20N3)(iPr-guan)(NMe2)2, gas", "static_energy_kJ_per_mol": {"rev-vdW-DF2": 148.4, "r²SCAN-D4": 127.9, "r²SCAN+rVV10": 152.9, "PBE0-D4": 118.4, "range": "34.5 kJ/mol, 25% of their mean size"}, "enthalpy_at_298_K_kJ_per_mol_guessed_as_2RT_less": {"rev-vdW-DF2": 143.4, "r²SCAN-D4": 122.9, "r²SCAN+rVV10": 148.0, "PBE0-D4": 113.4, "range": "34.6 kJ/mol, 26% of their mean size"}}], "parts_of_the_first_static_energy_kJ_per_mol": {"parting_the_rigid_molecules_in_rev-vdW-DF2": 156.0, "their_relaxing_in_the_gas_in_rev-vdW-DF2": -7.6, "the_D4_term_of_r²SCAN-D4": 94.3, "the_D4_term_of_PBE0-D4": 142.3}, "in_rev-vdW-DF2": {"mean_bonds_Å": {"measured": {"Ti–N": 2.012}, "relaxed_crystal": {"Ti–N": 2.024}, "gas": {"Ti–N": 2.03}}, "crystal": {"density_g_per_cm3": 1.151, "short_contacts_between_molecules_Å": {"H···H": 2.05, "C···H": 2.74, "C···C": 3.37}, "space_group": "P2_12_12_1", "hall_symbol": "P 2ac 2ab", "cell_Å_and_degrees": [11.248, 14.303, 17.963, 90.0, 90.0, 90.0], "fractional_sites": "Ti 0.7324 0.0686 0.2295; N 0.5733 0.0985 0.2323; N 0.3852 0.1010 0.2979; N 0.3802 0.1241 0.1756; N 0.8918 0.1664 0.4119; N 0.8312 0.1026 0.1422; N 0.7184 0.9363 0.1993; N 0.7973 0.0469 0.3391; N 0.8077 0.1893 0.2890; C 0.2677 0.1136 0.2768; C 0.2646 0.1275 0.2020; C 0.4588 0.1072 0.2348; C 0.9874 0.2339 0.4086; C 0.8406 0.1490 0.4846; C 0.8000 0.0783 0.0666; C 0.9456 0.1483 0.1435; C 0.6155 0.8763 0.2090; C 0.8171 0.8831 0.1696; C 0.8003 0.8797 0.3736; C 0.9903 0.9637 0.3415; C 0.7483 0.3229 0.2141; C 0.7354 0.3361 0.3518; C 0.3189 0.0793 0.4277; C 0.4848 0.9826 0.3770; C 0.5152 0.1545 0.4001; C 0.3055 0.1465 0.0474; C 0.4679 0.0329 0.0736; C 0.5055 0.2074 0.0842; C 0.8659 0.9728 0.3759; C 0.8049 0.2914 0.2874; C 0.4263 0.0795 0.3751; C 0.4154 0.1280 0.0956; C 0.8329 0.1369 0.3478; H 0.1947 0.1129 0.3159; H 0.1885 0.1406 0.1667; H 0.0282 0.2325 0.3531; H 0.0559 0.2147 0.4501; H 0.9592 0.3067 0.4208; H 0.8044 0.2145 0.5087; H 0.9074 0.1212 0.5239; H 0.7671 0.0988 0.4798; H 0.7147 0.0410 0.0646; H 0.8686 0.0324 0.0403; H 0.7927 0.1413 0.0305; H 0.9476 0.2129 0.1086; H 0.0161 0.1015 0.1204; H 0.9709 0.1680 0.2007; H 0.6309 0.8191 0.2499; H 0.5919 0.8414 0.1557; H 0.5379 0.9169 0.2275; H 0.8934 0.9292 0.1577; H 0.7921 0.8465 0.1172; H 0.8476 0.8275 0.2086; H 0.7123 0.8854 0.3999; H 0.8524 0.8267 0.4040; H 0.7881 0.8556 0.3161; H 0.9841 0.9450 0.2821; H 0.0429 0.9092 0.3699; H 0.0388 0.0304 0.3460; H 0.7944 0.2928 0.1657; H 0.7508 0.3998 0.2101; H 0.6549 0.2995 0.2123; H 0.6402 0.3188 0.3471; H 0.7446 0.4128 0.3486; H 0.7665 0.3132 0.4069; H 0.3514 0.0661 0.4846; H 0.2549 0.0236 0.4137; H 0.2723 0.1471 0.4280; H 0.4233 0.9288 0.3563; H 0.5665 0.9821 0.3436; H 0.5084 0.9654 0.4350; H 0.5902 0.1582 0.3612; H 0.5493 0.1365 0.4559; H 0.4719 0.2235 0.4032; H 0.2388 0.0904 0.0525; H 0.2635 0.2139 0.0606; H 0.3339 0.1490 0.9887; H 0.4971 0.0358 0.0151; H 0.4001 0.9777 0.0787; H 0.5441 0.0149 0.1091; H 0.5291 0.2121 0.0247; H 0.5868 0.1951 0.1166; H 0.4664 0.2747 0.1013; H 0.8777 0.9910 0.4352; H 0.8971 0.3193 0.2888"}, "gas": {"Ti(C11H20N3)(iPr-guan)(NMe2)2": {"search": "The learned potential OrbMol-v2 relaxed 40 shaken starts, with any groups turned, and no other isomer tried. DFT relaxed the shape that it has in the crystal's start, and the potential's lowest. The second ended lower, by 2.1 kJ/mol.", "ligand_atoms_at_bonding_distance": "Ti has 5 N", "dipole_D": 4.52, "structure_Å": "Ti -0.468 -0.649 0.849; N 0.113 -0.440 -0.898; N 0.965 -1.405 -2.959; N 0.402 0.744 -2.988; N 0.270 3.017 2.219; N 0.165 -2.132 1.972; N -2.210 -1.488 0.474; N -1.141 1.191 1.577; N 1.043 0.757 1.802; C 1.201 -0.913 -4.233; C 0.862 0.400 -4.250; C 0.454 -0.380 -2.140; C 1.201 3.475 3.228; C -0.517 4.056 1.586; C 0.720 -1.983 3.302; C 0.082 -3.531 1.610; C -2.964 -1.334 -0.757; C -2.967 -2.284 1.422; C -3.571 1.566 1.460; C -2.480 0.768 3.601; C 3.244 0.643 2.933; C 3.072 0.334 0.474; C 1.707 -3.640 -3.691; C 2.082 -2.894 -1.341; C -0.268 -3.378 -2.180; C -0.008 3.040 -3.786; C 0.867 2.636 -1.481; C -1.511 2.018 -2.074; C -2.320 1.620 2.334; C 2.466 1.068 1.676; C 1.120 -2.823 -2.535; C -0.062 2.099 -2.578; C 0.087 1.674 1.897; H 1.597 -1.521 -5.035; H 0.922 1.103 -5.068; H 1.607 2.621 3.779; H 0.673 4.128 3.948; H 2.042 4.055 2.801; H 0.153 4.799 1.112; H -1.155 4.596 2.312; H -1.155 3.615 0.810; H 0.778 -0.923 3.584; H 1.744 -2.415 3.377; H 0.099 -2.515 4.057; H -0.493 -4.114 2.364; H 1.087 -4.003 1.546; H -0.417 -3.657 0.639; H -3.926 -0.797 -0.600; H -3.230 -2.326 -1.185; H -2.382 -0.781 -1.506; H -3.930 -1.800 1.699; H -2.389 -2.448 2.342; H -3.229 -3.276 0.992; H -3.457 2.205 0.570; H -4.455 1.904 2.022; H -3.745 0.537 1.117; H -2.641 -0.289 3.336; H -3.337 1.109 4.204; H -1.573 0.829 4.224; H 3.216 -0.452 3.035; H 2.826 1.071 3.856; H 4.299 0.953 2.857; H 2.573 0.602 -0.466; H 2.964 -0.754 0.612; H 4.146 0.568 0.388; H 1.827 -4.677 -3.349; H 2.698 -3.268 -3.993; H 1.042 -3.652 -4.568; H 1.693 -2.325 -0.487; H 2.213 -3.944 -1.035; H 3.066 -2.486 -1.621; H -0.724 -2.798 -1.368; H -0.179 -4.429 -1.861; H -0.929 -3.337 -3.061; H 1.017 3.158 -4.172; H -0.663 2.699 -4.603; H -0.360 4.030 -3.465; H 0.557 3.655 -1.201; H 1.907 2.677 -1.843; H 0.822 1.993 -0.593; H -1.874 3.034 -1.848; H -1.575 1.414 -1.160; H -2.165 1.583 -2.846; H -2.181 2.665 2.668; H 2.603 2.157 1.518"}}}, "run_times": ["r²SCAN single point on a molecule, to choose its spin, in VASP (85 atoms): 83 s on 32 vCPUs (AMD EPYC).", "rev-vdW-DF2 relaxation of a crystal and its cell in VASP (340 atoms): 2,893 s on 32 vCPUs (AMD EPYC).", "single points on a crystal, up to r²SCAN+rVV10, in VASP (340 atoms): 3,100 s on 32 vCPUs (AMD EPYC).", "single points on a crystal, up to PBE0, in VASP (340 atoms): 6,659 s on 32 vCPUs (AMD EPYC).", "rev-vdW-DF2 single point on a molecule in its crystal's shape, in VASP (85 atoms): 188 s on 32 vCPUs (Intel Xeon).", "a search of a molecule's shapes, with the learned potential OrbMol-v2 (85 atoms): 465 s on 8 vCPUs (Intel Xeon).", "rev-vdW-DF2 relaxation of a molecule in VASP, 2 runs (85 atoms): 989 to 1,201 s each on 32 vCPUs (AMD EPYC).", "single points on a molecule, up to r²SCAN+rVV10, in VASP (85 atoms): 531 s on 32 vCPUs (AMD EPYC).", "single points on a molecule, up to PBE0, in VASP (85 atoms): 365 s on 32 vCPUs (Intel Xeon)."]}